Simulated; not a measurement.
{"formula": "MnTiO4", "space_group": "Cccm", "property": "refractive index and optical absorption", "method": {"name": "r²SCAN+U by independent particles, moved to HSE06's gap, without excitons, local fields, phonons or spin–orbit coupling", "program": "dft", "known_error": "We have no test on magnets, and in our tests on 54 other crystals with direct gaps over 1.2 eV, it missed the refractive index measured below the gap by 3% on average."}, "notes": ["In a magnet one shift for all transitions is crude, and those within an ion's own shell, which colour many such crystals, are missing.", "The onsets share the error of HSE06's gap. In our tests on 44 magnetic insulators of 3d metals, HSE06 missed the measured gap, mostly an edge of absorption, by 0.7 eV on average, and was usually too wide.", "The remaining notes are on the crystal's structure and ground state.", "In our tests on oxides, the gap in r²SCAN with a U missed measured ones by 0.5 eV on average, and was about as often too wide as too narrow.", "r²SCAN+U can choose the wrong magnetic order, or give one to a crystal that really has none."], "structure": {"cell": {"a": 5.385, "b": 8.671, "c": 5.618}, "sites": [["Mn", "4a", 0, 0, 0.25], ["Ti", "4e", 0.25, 0.25, 0], ["O", "8h", 0, 0.2192, 0.25], ["O", "8l", 0.2335, 0.0225, 0]], "relaxed_in": "r²SCAN+U (U = 1.7 eV on Mn and 1.4 eV on Ti)", "starting_structure": "a calculated one from the Open Quantum Materials Database"}, "values": {"refractive_index_at_long_wavelengths": 2.37, "electronic_permittivity": 5.63, "refractive_index_at_589_nm": 2.49, "refractive_index_at_589_nm_by_polarisation": {"along a": 2.41, "along b": 2.47, "along c": 2.6}, "birefringence_at_long_wavelengths": 0.167, "birefringence_at_589_nm": 0.186, "abbe_number": 15, "onset_of_direct_absorption_at_1_per_μm_eV": 3.56, "onset_above_band_gap_eV": 0.31, "onset_of_direct_absorption_at_10_per_μm_eV": 3.88, "direct_absorption_at_589_nm_per_μm": 0, "efficiency_of_an_ideal_solar_cell_0.5_μm_thick_by_direct_absorption_percent": 1.3}, "ground_state": {"method": "r²SCAN+U", "program": "dft", "energy_above_hull_meV_per_atom": 84, "magnetic_order": "antiferromagnetic"}, "notes_on_the_results": {"notes": ["Every transition is moved up by 1.02 eV, which makes the least direct gap 3.25 eV, as in HSE06. That is also its band gap.", "The transition across r²SCAN+U's least direct gap is forbidden or nearly so: its Kane energy 2|p|²/m is under 0.01 eV. The first transition at that point whose mean Kane energy is 1 eV or more lies 0.98 eV higher.", "Direct absorption that is under 1 per μm, but can still matter in a thick piece, begins at the least direct gap of 3.25 eV.", "Some polarisation reaches 1 per μm at 3.37 eV, and at 3.76 eV all of them do, a spread of 0.40 eV. By axis, it is first reached at 3.71 eV along a, 3.76 eV along b and 3.37 eV along c.", "Up to 10 eV, the mean ε₂, smoothed by 0.1 eV, has peaks of 9.5 at 5.4 eV, 6.6 at 6.8 eV and 6.8 at 8.0 eV.", "The remaining notes are on the crystal's structure and ground state.", "The crystal's relaxation began in space group C2/c with 12 atoms in the primitive cell, and ended within 0.03 Å of the higher symmetry of space group Cccm.", "Another structure of this formula, one from Alexandria in space group P2_1/c, lies 65 meV per atom below the crystal."]}, "run_times": {"this_property": ["HSE06 single point with band energies (24 atoms, 24 k-points, bands at 6 k-points, spin-polarised): 75 s on 16 vCPUs (Intel Xeon).", "r²SCAN+U single point with independent-particle optics (24 atoms, 150 k-points, 75-point k-mesh for the optics, 204 bands, k·p interpolation between the k-points, spin-polarised): 46 s on 16 vCPUs (AMD EPYC).", "r²SCAN+U single point with independent-particle optics (24 atoms, 150 k-points, 1 k-point for the optics, 73 empty bands, spin-polarised): 24 s on 16 vCPUs (AMD EPYC).", "Together these used 39 vCPU-minutes."]}}